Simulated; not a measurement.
{"formula": "CuFeO2", "space_group": "R-3m", "property": "a calculation that gave no result", "of": "the optical frequencies, with the atoms that move in each", "method": {"name": "lattice dynamics at Γ, starting from the crystal as relaxed in revTPSS", "program": "VASP 6.6.1", "in_general": "The harmonic frequencies at the zone centre of the primitive cell are calculated in the ground state's own method and magnetic order, for a metal or an insulator. They leave out the longitudinal shift, anharmonicity and the rest of the zone, so they can't show that a crystal is stable. Against 15 or more crystals' measurements, r²SCAN's and HSE06's highest frequency was typically 2 or 3% off, more if soft. Our DFT code gives the force constants, or VASP the forces on displaced atoms, from which our own scripts take them. The scripts impose the crystal's symmetry and the acoustic sum rule, and find the modes."}, "notes": ["Its times may leave out other runs that it had begun."], "structure": {"cell": {"a": 3.014, "c": 17.199}, "sites": [["Cu", "3a", 0, 0, 0], ["Fe", "3b", 0, 0, 0.5], ["O", "6c", 0, 0, 0.1064]], "relaxed_in": "revTPSS", "starting_structure": "a measured one from the Crystallography Open Database"}, "notes_on_the_results": {"notes": ["It was stopped before it finished."]}, "run_times": {"this_calculation": ["VASP, revTPSS forces in one displaced cell for Γ phonons, 3 runs (16 atoms, 216 k-points, spin-polarised): 28 to 40 min each on 16 vCPUs, summing to 1.8 h.", "VASP, revTPSS forces in one displaced cell for Γ phonons, unfinished (16 atoms, 216 k-points, spin-polarised): 4.0 h on 16 vCPUs (AMD EPYC).", "Together these used 93 vCPU-hours."]}}